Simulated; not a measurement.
{"formula": "BaPtTaO6", "space_group": "P312", "property": "magnetocrystalline anisotropy and orbital moments", "method": {"name": "r²SCAN with spin–orbit coupling, by second variation with a local stand-in for r²SCAN's exchange–correlation kernel in the spins' response", "program": "dft", "known_error": "On 20 ferromagnetic metals in our tests, given their measured structures and orders, it had the measured easy direction for 15 and the anisotropy constant within a factor of two for 10, but another order can reverse its sign."}, "notes": ["These values belong to the calculated collinear order, which may well not be the real one, and another order would have others.", "The finest k-mesh has 2,048 points, with 86 empty bands and a smearing of 0.1 eV.", "The remaining notes are on the crystal's structure and ground state.", "Without a U, r²SCAN can turn an insulating oxide or halide with moments into a metal.", "The magnetic orders were compared without spin–orbit coupling, which is strong on Pt, and can change which is lowest.", "r²SCAN can give a metal moments that are too large, or that the real one lacks, and can choose the wrong order."], "caution": "The crystal's structure or ground state is in some doubt; see the notes after the results.", "values": {"anisotropy_constant_MJ_per_m3": null}, "structure": {"cell": {"a": 5.31, "c": 5.761}, "sites": [["Ba", "1a", 0, 0, 0], ["Pt", "1d", "1/3", "2/3", 0.5], ["Ta", "1f", "2/3", "1/3", 0.5], ["O", "6l", 0.3823, -0.0009, 0.6915]], "relaxed_in": "r²SCAN", "starting_structure": "a calculated one from the Alexandria database"}, "ground_state": {"method": "r²SCAN", "program": "dft", "energy_above_hull_meV_per_atom": 113, "magnetic_order": "ferromagnetic", "kind_of_order_is_decided_in_this_method": false}, "notes_on_the_results": {"notes": ["None of the figures below is given as a value, since it is an oxide or a halide that comes out as a metal, which is often false and then spoils the anisotropy.", "Spin–orbit coupling is added to the collinear state by second variation. In r²SCAN the spin moments within atomic spheres are Pt 0.32; O 0.15, 0.08 and 0.04 μB. The net spin moment gives μ₀M = 0.08 T.", "The easiest direction comes out as [120]. Spins along [1 0 0.48] cost 0.37 meV per magnetic atom more, and along [−0.56 0 1], the hardest, 4.68. The barrier between the first two is K = 0.43 MJ/m³, to within about 0.10 from the k-points and their smearing. The order has less symmetry than the crystal, and these directions are for one of its domains.", "Orbital moments within atomic spheres, in second variation, with the spins along [120] and then along [1 0 0.48], and positive where parallel to the atom's spin: Pt 0.193 and −0.065; Ta 0.005 and −0.005; O 0.014 and 0.004 μB.", "The remaining notes are on the crystal's structure and ground state.", "The magnetic order is undecided, since the lowest states are too close to rank with confidence.", "A distortion to a lower symmetry strains the crystal by up to 1.0% and shifts atoms by up to 0.04 Å, which is averaged out in the structure that is given.", "Spin–orbit coupling takes the ground state's density of states at the Fermi level from 0.15 to 0.25 per eV per atom."]}, "run_times": {"this_property": ["r²SCAN single point with force-theorem magnetic anisotropy, 2 runs (9 atoms, 256 k-points, spin-polarised): 54 s and 3.4 min (2,048-point k-mesh for the non-self-consistent bands) on 16 vCPUs (AMD EPYC).", "pymatgen, Ewald sums of magnetic dipoles: 1 s on 4 vCPUs (AMD EPYC).", "Together these used 68 vCPU-minutes."]}}